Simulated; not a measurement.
{"formula": "Na2S2", "space_group": "P6_3/mmc", "property": "relaxed structure and ground state", "method": {"name": "rev-vdW-DF2", "program": "VASP 6.6.1", "in_general": "The crystal is relaxed with density functional theory in VASP, a plane-wave PAW code, using rev-vdW-DF2, a nonlocal van der Waals functional, with spin. DFT starts from a learned potential's guess (PET-MAD or PET-OMat) where that lies near the starting structure, and from the starting structure too where the guess goes far. A few collinear magnetic orders are tried wherever a moment survives, and the relaxation keeps the starting symmetry unless such an order lowers it. All this is at 0 K, for perfectly ordered crystals, without zero-point energy, spin–orbit coupling or a Hubbard U. VASP gives the energies, forces and stresses, and our own optimiser moves the atoms and the cell, with the stress corrected for the finite cutoff.", "caveats": ["This is β-Na₂S₂, one of its two hexagonal forms."]}, "notes": ["Its formula, as written here, counts as 2 formula units."], "structure": {"cell": {"a": 4.462, "c": 10.181}, "sites": [["Na", "2a", 0, 0, 0], ["Na", "2c", "1/3", "2/3", 0.25], ["S", "4f", "1/3", "2/3", 0.6426]], "relaxed_in": "rev-vdW-DF2", "starting_structure": "a calculated one from the Materials Project", "before_relaxation": {"space_group": "P6_3/mmc", "cell": {"a": 4.452, "c": 10.176}, "sites": [["Na", "2a", 0, 0, 0], ["Na", "2c", "1/3", "2/3", 0.25], ["S", "4f", "1/3", "2/3", 0.6442]]}}, "values": {"volume_Å3_per_atom": 21.95, "density_g_per_cm3": 2.08, "formation_energy_eV_per_atom": -0.904, "band_gap_eV": 1.17, "least_direct_gap_eV": 1.17, "magnetic_order": "none"}, "notes_on_the_results": {"notes": ["Relaxed Na₂S₂ (its formula unit is taken as NaS): space group P6_3/mmc, 8 atoms in the primitive cell, 21.95 Å³ per atom, 2.08 g/cm³", "Neighbours: Na1 has 6 S at 2.96 Å [NaS₆ octahedron, angles 82 to 98°]. Na2 has 6 S at 2.80 Å. S has 1 S at 2.19 Å and 6 Na (3 at 2.80 and 3 at 2.96 Å). The shortest Na–Na distance is 3.62 Å.", "Formation energy: −0.904 eV per atom, from bcc Na (space group Im-3m) and orthorhombic S₈ (space group Fddd).", "Magnetism: no moments survive from a start with parallel spins.", "Band gap (rev-vdW-DF2): 1.17 eV, direct, at Γ."]}, "run_times": {"this_calculation": ["VASP, rev-vdW-DF2 single point, 2 runs (8 atoms): 27 s (32 k-points, spin-polarised, light settings) and 31 s (147 k-points) on 16 vCPUs.", "The learned potential PET-OMat, finite-difference Hessian to precondition DFT's relaxation (8 atoms): 9 s on 4 vCPUs (Intel Xeon).", "VASP, rev-vdW-DF2 relaxation (8 atoms, 32 k-points, 3 steps): 93 s on 16 vCPUs (AMD EPYC).", "VASP, rev-vdW-DF2 single point with band energies (8 atoms, 75 k-points, bands at 48 k-points): 34 s on 16 vCPUs (Intel Xeon).", "Together these used 50 vCPU-minutes."]}}